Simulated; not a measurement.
{"formula": "KAg2MoBr8", "space_group": "P-1", "property": "relaxed structure and formation energy", "method": {"name": "r²SCAN+U+rVV10 (U = 2.7 eV on Mo)", "program": "dft", "known_error": "On oxides and halides with a U in our tests, it missed measured formation enthalpies by 0.03 eV per atom and volumes by 2% on average. Its competing phases and elements may have used any of our builds. Put on one zero, their energies agreed within 0.13 meV per atom in nine of ten, but about one magnetic run in fifty ended in another state."}, "notes": ["The hull is built from a list of measured and predicted phases of these elements, in the same method. Most of those were relaxed by a learned potential and then loosely by DFT, which in a few left the potential's cell as it was.", "The energies of the metals with a U, and of O₂, F₂ and Cl₂, each have a shift that is fitted to measured formation enthalpies.", "The states at the Fermi level are averaged over about 0.1 eV.", "A label such as Br1 counts that element's sites, in the structure's order.", "The formation energy is relative to bcc K, fcc Ag, Mo's fitted energy and solid Br₂.", "Our list of phases has no other structure of this formula, so none was compared.", "r²SCAN+U+rVV10 can choose the wrong magnetic order, or give one to a crystal that really has none."], "caution": "Some of these results are doubtful; see the notes after them.", "structure": {"cell": {"a": 6.859, "b": 6.213, "c": 8.192, "alpha": 78.77, "beta": 85.12, "gamma": 83.43}, "sites": [["K", "1a", 0, 0, 0], ["Ag", "2i", 0.4604, 0.4984, 0.7519], ["Mo", "1g", 0, 0.5, 0.5], ["Br", "2i", 0.0512, 0.5795, 0.792], ["Br", "2i", 0.1707, 0.8387, 0.3589], ["Br", "2i", 0.3448, 0.2681, 0.5235], ["Br", "2i", 0.5002, 0.7865, 0.945]], "relaxed_in": "r²SCAN+U+rVV10 (U = 2.7 eV on Mo)", "before_relaxation": {"source": "a calculated one from the Alexandria database", "space_group": "P-1", "cell": {"a": 6.619, "b": 7.385, "c": 9.276, "alpha": 67.72, "beta": 81.66, "gamma": 80.21}, "sites": [["K", "1a", 0, 0, 0], ["Ag", "2i", 0.4658, 0.5238, 0.8166], ["Mo", "1g", 0, 0.5, 0.5], ["Br", "2i", 0.0663, 0.4895, 0.7695], ["Br", "2i", 0.1355, 0.8258, 0.3757], ["Br", "2i", 0.3564, 0.3211, 0.4744], ["Br", "2i", 0.4818, 0.8038, 0.9329]]}}, "values": {"formation_energy_eV_per_atom": -0.73, "energy_above_hull_meV_per_atom": 68, "band_gap_eV": 0.0, "states_at_fermi_level_per_eV_per_atom": 0.43, "unenhanced_sommerfeld_coefficient_mJ_per_K2_per_mol_of_atoms": 1.02, "density_g_per_cm3": 4.84, "volume_Å3_per_atom": 28.29, "magnetic_order": "ferromagnetic", "kind_of_order_is_decided_in_this_method": false, "net_moment_μB_per_formula_unit": 2.55, "dimensions_of_bonding": 3, "is_polar": false, "nearest_neighbours_Å": {"Mo–Br": 2.55, "Ag–Br": 2.66, "K–Br": 3.19}, "neighbours": {"K": "10 Br at 3.19 to 3.91 Å [2 more Br at 4.52 Å]", "Ag": "6 Br (5 at 2.66 to 2.80 and 1 at 3.28 Å)", "Mo": "6 Br (2 at 2.55, 2 at 2.59 and 2 at 2.63 Å) [MoBr₆ octahedron, angles 86 to 94°]", "Br1": "1 Mo at 2.59 Å, 1 Ag at 2.80 Å (Mo–Br–Ag 93°) and 2 K at 3.36 and 3.71 Å", "Br2": "1 Mo at 2.55 Å, 1 K at 3.19 Å and 1 Ag at 3.28 Å", "Br3": "1 Mo at 2.63 Å and 2 Ag at 2.76 and 2.78 Å", "Br4": "2 Ag at 2.66 and 2.77 Å, 1 Br at 2.96 Å and 2 K at 3.56 and 3.91 Å"}, "shortest_distances_of_other_pairs_Å": {"Ag–Mo": 3.91}, "lowest_mixture_of_other_formulas": [{"formula": "MoBr3", "space_group": "R-3", "share_of_atoms": 0.333, "formation_energy_eV_per_atom": -0.895, "structure_is_by_analogy": true}, {"formula": "Ag3Br4", "space_group": "C2/m", "share_of_atoms": 0.292, "formation_energy_eV_per_atom": -0.397, "structure_is_by_analogy": true}, {"formula": "KAgBr3", "space_group": "Pnma", "share_of_atoms": 0.208, "formation_energy_eV_per_atom": -1.013, "structure_is_from": "Alexandria"}, {"formula": "KBr3", "space_group": "Pnma", "share_of_atoms": 0.167, "formation_energy_eV_per_atom": -1.036, "structure_is_by_analogy": true}], "energy_above_that_mixture_meV_per_atom": 68}, "notes_on_the_results": {"notes": ["DFT reaches this structure both by itself and after a learned potential has taken the relaxation's first steps. No distortion of lower symmetry was looked for, except any that an order of spins or orbitals brings, so the crystal may be unstable against one.", "The crystal's relaxation moved far from the starting structure.", "Through its 6 Br, Ag shares edges with 2 Ag and 2 Mo. Through its 6 Br, Mo shares edges with 4 Ag. That count leaves out K.", "The magnetic order is undecided, since the lowest states are too close to rank with confidence.", "Occupations of the d shells' natural orbitals, out of 1 for each spin, with U = 2.7 eV on Mo: Mo, majority 0.99, 0.97, 0.89, 0.43, 0.40 and minority 0.34, 0.31, 0.11 × 2, 0.08.", "The electrons with a U may settle in several states, and this is the lowest that a search found in this cell.", "The crystal comes out as a metal with its U, which suits insulators: a U favours moments, and an order of charges or orbitals that would open a gap can be missed."]}, "run_times": {"relaxation_and_ground_state": ["The learned potential PET-MAD, first guess at the structure, which DFT may not use (12 atoms): 8 s on 4 vCPUs (AMD EPYC).", "r²SCAN+U+rVV10 single point, 38 runs: from 7 s (12 atoms, 24 k-points, spin-polarised) to 3.1 min (48 atoms, 24 k-points, spin-polarised, light settings) on 16 vCPUs, summing to 21 min.", "r²SCAN+U+rVV10 single point, 6 runs (12 atoms, 18 k-points, spin-polarised, light settings): 18 to 25 s each on 4 vCPUs (Intel Xeon), summing to 2.2 min.", "r²SCAN+U+rVV10 search for the lowest filling of the orbitals, 3 runs (12 atoms, spin-polarised, light settings): from 58 s (12 k-points) to 9.2 min (8 k-points) on 4 vCPUs (Intel Xeon), summing to 17 min.", "r²SCAN+U+rVV10 relaxation, 4 runs (12 atoms, spin-polarised): from 11 s (48 k-points, 2 steps) to 2.8 min (100 k-points, 19 steps) on 16 vCPUs, summing to 4.8 min.", "r²SCAN+U+rVV10 single point with band energies (12 atoms, 320 k-points, bands at 379 k-points, spin-polarised): 2.2 min on 16 vCPUs (AMD EPYC).", "Together these used 8.8 vCPU-hours."]}}